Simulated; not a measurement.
{"material": "amorphous SiO₂/largely crystalline HfO₂ with an oxide layer of 50% Be and 50% P, at 3.6×10¹⁴ cations/cm²", "family": "thinner and thicker dipole layers between amorphous silica and largely crystalline hafnia", "design": {"dopant": "P", "codopant": "Be", "share": 50, "cations": 4}, "added_cations_1e14_per_cm2": {"Be": 1.81, "P": 1.81}, "method": "Learned potentials made this structure. NEP89 quenched the two films, and PET-MAD relaxed them, and then, with every mass set to 25 u, melted the middle of the stack at 5000 K, held it at 3200 K for 4.5 ps, cooled it to 1400 K in 9 ps and then to 100 K, and relaxed it. r²SCAN at 500 eV (PAW, Γ point, dipole correction) then relaxed it for up to 12 steps, towards 0.12 eV/Å. Atoms tagged 0 stayed where the potentials put them, and those tagged 2 moved as one body. The undoped stacks' and crystalline oxides' values were calculated beforehand in the DFT code, with the same PAW files. A threshold shift is the vacuum step of a blank, which is the same stack with a layer of HfO₂, less this stack's. In trials with P alone, at eight cations a cell, no chain of bonds joined the silica to the hafnia in 3 of 16 cells. The shift of such a cell is that of two separate faces with the oxide between them, and not of a bonded gate stack. The blank's layer has as many cations as this one. What HSE06 adds to the blank is taken from a blank with eight. No cell was tested for whether bonds still join the silica to the hafnia.", "check_against_measurements": "At this dose the method failed its check. With La, Al and Y, mean shifts from the blank were 0.165 V off, where predicting no shift gives 0.166, though the three came out in the measured order. From the stack with no layer, which wasn't the check's zero, they were 0.05 V off. The measured values were interpolated or scaled from other doses, and the other elements and quantities are unchecked at this one. No measured shift was compared for Be. No measured shift was compared for P.", "limits": "There is no silicon channel, gate metal or fixed charge, and the layer was put at the interface by hand. The potentials have no explicit long-range electrostatics. PET-MAD's energies favour large dipoles more than r²SCAN's do, so it probably exaggerates differences between layers. The slab's free faces can set its gap. The melt's height is fixed by an assumed volume for each oxide, which the added thickness mostly repeats.", "note": "This is one small glass. Its step scatters from glass to glass by 0.6 to 1.2 V, depending on the layer, so only the mean of many is a prediction. A state's shares are as the DFT code divides it among the atoms, and another division would give other shares.", "zero_of_the_shifts": "The blank only adds HfO₂ to HfO₂, which should shift nothing, yet its vacuum step lies 0.21 ± 0.05 V from that of the stack with no layer, for an unknown cause. So the zero of these shifts is unsure by about that much, and those from the blank were mostly more negative than the measured ones. This layer's mean shift is negative from the blank and positive from the stack with no layer, so the calculation doesn't show which way it moves a threshold.", "threshold_shift_of_all_cells_V": {"mean": -0.17, "standard_error": 0.089, "cells": 127, "mean_from_the_stack_with_no_layer": 0.041}, "r2SCAN": {"vacuum_step_hafnia_less_silica_eV": -1.743, "slab_gap_eV": 4.154, "highest_filled_state_shares": {"O": 0.95, "Si": 0.0, "Hf": 0.05, "P": 0.0, "Be": 0.0}, "lowest_empty_state_shares": {"O": 0.41, "Si": 0.0, "Hf": 0.59, "P": 0.0, "Be": 0.0}, "threshold_shift_V": 0.473, "largest_force_left_eV_per_angstrom": 0.1, "dopants": {"Be": {"effective_coordination_number": 2.84, "oxygen_bond_angstrom": 1.538, "share_of_its_oxygens_on_Si": 0.33, "share_of_its_oxygens_on_Hf": 0.33}, "P": {"effective_coordination_number": 3.84, "oxygen_bond_angstrom": 1.535, "share_of_its_oxygens_on_Si": 0.12, "share_of_its_oxygens_on_Hf": 0.62}}, "Si_O_Si_bridges": 45, "oxygens_on_one_Si": 6, "O_O_bonds": 0}, "structure_from_the_learned_potentials": {"cell_angstrom": [10.5, 10.5, 28.0], "elements": "O O Si Si O O O O O Si O O O Si Si Si O O Si O Si O O Si O Si O Si O O O O O O O Si Si O Si O Si Si Si O O O Si Si O Si O O O O Si O O Si O O O O O O Si O O O O O Si O Hf O O O O Hf Hf Hf O O O O O Hf O Hf O Hf O O O O Hf Hf O O Hf O O O Hf Hf Hf O O O O Hf O O Hf O O Hf Hf O O O O O O O O Hf O Hf O O O O Hf O O O Hf Hf O Hf O O Hf O O O O P P O O O Be O Be", "tags": "01011100010100111110101100111011011000000010000101000001101110110101001122121222111121212111222212121112122211222112112212211112111212212221121211111111111", "positions_angstrom": [[4.548, 9.423, 6.36], [9.817, 3.462, 9.448], [1.286, 8.733, 8.969], [0.646, 2.589, 9.814], [4.154, 2.694, 10.971], [3.671, 0.21, 10.262], [8.358, 1.677, 8.53], [8.595, 7.397, 7.823], [8.01, 4.345, 7.635], [4.147, 6.847, 10.316], [7.079, 8.586, 5.87], [0.58, 1.608, 11.111], [4.397, 6.359, 8.747], [4.321, 5.8, 7.25], [5.893, 8.277, 12.359], [3.395, 9.613, 11.424], [8.891, 8.634, 10.094], [9.048, 5.005, 12.988], [9.691, 5.975, 11.856], [0.946, 1.65, 8.512], [9.36, 7.304, 9.277], [2.76, 8.645, 8.281], [5.961, 1.322, 9.766], [3.912, 2.947, 12.56], [8.089, 6.135, 5.644], [7.242, 4.876, 6.291], [6.022, 7.585, 13.809], [4.354, 1.605, 9.817], [4.682, 9.39, 12.4], [6.336, 0.711, 5.388], [5.531, 7.225, 11.125], [3.331, 5.634, 10.971], [6.229, 2.314, 7.427], [7.304, 9.054, 12.106], [2.543, 3.843, 12.641], [0.662, 1.818, 6.901], [0.393, 9.435, 6.294], [3.767, 2.085, 8.362], [6.037, 2.273, 5.83], [2.039, 2.406, 6.325], [8.977, 3.139, 8.099], [6.831, 1.205, 8.428], [0.738, 0.043, 11.505], [0.237, 0.528, 5.995], [6.647, 10.227, 7.807], [4.456, 2.57, 5.689], [3.451, 2.866, 6.944], [8.854, 8.821, 11.711], [1.895, 8.942, 5.852], [2.062, 4.728, 11.366], [9.952, 2.892, 6.816], [6.951, 3.549, 5.318], [3.434, 4.455, 7.227], [9.718, 8.455, 5.701], [8.378, 7.651, 6.236], [5.181, 3.891, 13.036], [1.734, 3.738, 10.118], [3.227, 8.516, 6.707], [9.824, 10.063, 12.14], [0.772, 5.611, 11.76], [2.116, 10.162, 12.316], [3.613, 6.975, 6.38], [3.861, 6.513, 15.401], [3.201, 8.157, 10.675], [6.135, 9.835, 6.31], [9.064, 6.054, 10.315], [0.512, 7.299, 9.146], [9.473, 7.496, 12.419], [0.296, 9.447, 7.907], [5.799, 5.492, 6.684], [5.776, 3.788, 14.52], [1.074, 9.678, 10.207], [1.429, 0.152, 21.152], [5.264, 8.906, 20.673], [3.903, 7.43, 18.677], [0.061, 0.155, 22.625], [0.29, 5.67, 15.315], [9.266, 1.901, 22.252], [1.428, 7.152, 21.151], [9.266, 8.9, 22.255], [1.267, 1.774, 16.881], [6.829, 4.98, 14.946], [1.238, 7.109, 19.115], [9.447, 9.806, 17.491], [5.309, 7.154, 22.631], [5.788, 6.88, 15.613], [8.121, 0.151, 22.68], [3.914, 5.482, 18.562], [2.541, 1.902, 20.868], [7.51, 5.626, 18.243], [9.22, 4.826, 17.523], [1.605, 8.208, 14.33], [0.062, 7.154, 22.626], [8.121, 3.652, 22.679], [4.013, 8.9, 22.256], [6.678, 7.152, 21.157], [5.583, 5.508, 17.476], [0.014, 5.407, 20.668], [9.083, 4.755, 14.96], [7.789, 1.902, 20.869], [1.509, 8.589, 16.671], [6.799, 7.356, 19.073], [9.943, 1.292, 16.298], [1.429, 3.652, 21.151], [4.833, 9.169, 18.575], [8.12, 7.151, 22.682], [5.309, 0.153, 22.63], [7.79, 5.403, 20.868], [3.803, 0.291, 18.304], [2.41, 1.786, 18.428], [7.792, 8.901, 20.869], [5.31, 3.653, 22.631], [4.013, 5.401, 22.257], [9.488, 2.892, 15.217], [9.096, 1.976, 17.976], [4.014, 1.9, 22.258], [7.834, 8.606, 17.699], [9.304, 7.391, 18.47], [0.014, 8.906, 20.668], [5.263, 5.406, 20.674], [2.172, 5.562, 17.421], [0.061, 3.653, 22.624], [2.868, 3.652, 22.679], [1.295, 0.096, 19.081], [6.955, 3.746, 19.046], [7.353, 1.837, 18.572], [3.868, 3.321, 18.178], [6.678, 0.151, 21.158], [6.764, 10.36, 18.919], [7.702, 6.889, 16.526], [7.724, 0.541, 16.001], [2.869, 0.151, 22.68], [1.95, 6.672, 15.678], [0.014, 1.906, 20.666], [2.542, 8.902, 20.865], [1.329, 3.657, 19.083], [9.265, 5.401, 22.253], [6.677, 3.652, 21.157], [5.262, 1.907, 20.673], [0.394, 5.332, 18.502], [6.72, 2.391, 14.59], [2.868, 7.151, 22.678], [0.38, 8.864, 18.535], [2.541, 5.402, 20.867], [3.814, 1.623, 13.414], [4.598, 3.633, 15.58], [6.039, 2.052, 16.972], [6.449, 1.26, 15.618], [1.567, 9.433, 15.252], [5.836, 8.601, 16.883], [2.842, 10.232, 15.218], [5.307, 0.39, 15.216], [3.921, 0.58, 14.477], [0.312, 10.276, 15.132], [4.779, 3.124, 16.966]]}, "structure_after_r2SCAN": {"cell_angstrom": [10.5, 10.5, 28.0], "elements": "O O Si Si O O O O O Si O O O Si Si Si O O Si O Si O O Si O Si O Si O O O O O O O Si Si O Si O Si Si Si O O O Si Si O Si O O O O Si O O Si O O O O O O Si O O O O O Si O Hf O O O O Hf Hf Hf O O O O O Hf O Hf O Hf O O O O Hf Hf O O Hf O O O Hf Hf Hf O O O O Hf O O Hf O O Hf Hf O O O O O O O O Hf O Hf O O O O Hf O O O Hf Hf O Hf O O Hf O O O O P P O O O Be O Be", "tags": "01011100010100111110101100111011011000000010000101000001101110110101001122121222111121212111222212121112122211222112112212211112111212212221121211111111111", "positions_angstrom": [[4.548, 9.423, 6.36], [9.818, 3.466, 9.444], [1.286, 8.733, 8.969], [0.673, 2.632, 9.793], [4.013, 2.632, 10.911], [3.719, 0.131, 10.195], [8.358, 1.677, 8.53], [8.595, 7.397, 7.823], [8.01, 4.345, 7.635], [4.172, 6.848, 10.296], [7.079, 8.586, 5.87], [0.671, 1.662, 11.1], [4.397, 6.359, 8.747], [4.321, 5.8, 7.25], [5.95, 8.317, 12.25], [3.401, 9.58, 11.381], [8.91, 8.674, 10.05], [9.255, 5.133, 13.055], [9.79, 6.083, 11.862], [0.946, 1.65, 8.512], [9.364, 7.318, 9.272], [2.76, 8.645, 8.281], [5.965, 1.343, 9.77], [3.873, 2.901, 12.5], [8.089, 6.135, 5.644], [7.242, 4.876, 6.291], [6.169, 7.496, 13.606], [4.349, 1.561, 9.785], [4.684, 9.379, 12.384], [6.336, 0.711, 5.388], [5.582, 7.313, 10.994], [3.44, 5.609, 11.003], [6.229, 2.314, 7.427], [7.322, 9.159, 12.021], [2.534, 3.853, 12.633], [0.662, 1.818, 6.901], [0.393, 9.435, 6.294], [3.767, 2.085, 8.362], [6.037, 2.273, 5.83], [2.039, 2.406, 6.325], [8.977, 3.139, 8.099], [6.831, 1.205, 8.428], [0.773, 0.091, 11.47], [0.237, 0.528, 5.995], [6.647, 10.227, 7.807], [4.456, 2.57, 5.689], [3.451, 2.866, 6.944], [8.88, 8.909, 11.656], [1.895, 8.942, 5.852], [2.11, 4.77, 11.345], [9.952, 2.892, 6.816], [6.951, 3.549, 5.318], [3.434, 4.455, 7.227], [9.718, 8.455, 5.701], [8.378, 7.651, 6.236], [5.201, 3.818, 12.841], [1.723, 3.823, 10.085], [3.227, 8.516, 6.707], [9.83, 10.166, 12.076], [0.882, 5.744, 11.739], [2.142, 10.167, 12.276], [3.613, 6.975, 6.38], [4.052, 6.294, 15.064], [3.175, 8.113, 10.682], [6.135, 9.835, 6.31], [9.094, 6.093, 10.35], [0.512, 7.299, 9.146], [9.528, 7.611, 12.388], [0.296, 9.447, 7.907], [5.799, 5.492, 6.684], [5.894, 3.606, 14.264], [1.089, 9.702, 10.187], [1.52, -0.064, 20.79], [5.355, 8.69, 20.311], [4.093, 7.212, 18.339], [0.151, -0.06, 22.263], [0.377, 5.545, 15.659], [9.357, 1.686, 21.89], [1.519, 6.936, 20.789], [9.357, 8.684, 21.893], [1.439, 1.595, 16.524], [6.947, 4.779, 14.695], [1.385, 6.873, 18.735], [9.605, 9.512, 17.121], [5.4, 6.939, 22.269], [5.962, 6.651, 15.341], [8.212, -0.064, 22.318], [4.086, 5.246, 18.291], [2.632, 1.686, 20.506], [7.625, 5.351, 18.044], [9.221, 4.471, 17.274], [1.773, 7.976, 14.026], [0.152, 6.939, 22.264], [8.211, 3.437, 22.317], [4.104, 8.685, 21.894], [6.768, 6.936, 20.795], [5.756, 5.294, 17.204], [0.104, 5.192, 20.306], [9.144, 4.683, 14.987], [7.88, 1.686, 20.507], [1.725, 8.362, 16.363], [6.937, 7.154, 18.738], [10.11, 1.124, 15.926], [1.519, 3.436, 20.789], [4.997, 8.961, 18.207], [8.211, 6.935, 22.32], [5.4, -0.062, 22.268], [7.88, 5.187, 20.506], [3.955, 0.081, 17.957], [2.545, 1.591, 18.091], [7.882, 8.686, 20.507], [5.4, 3.438, 22.269], [4.104, 5.186, 21.895], [9.63, 2.808, 15.002], [9.273, 1.646, 17.652], [4.104, 1.685, 21.896], [8.036, 8.284, 17.349], [9.47, 7.078, 18.145], [0.105, 8.69, 20.306], [5.354, 5.191, 20.312], [2.473, 5.348, 17.088], [0.151, 3.438, 22.262], [2.959, 3.437, 22.317], [1.421, -0.116, 18.718], [7.038, 3.476, 18.718], [7.528, 1.585, 18.246], [4.065, 3.065, 17.911], [6.769, -0.065, 20.796], [6.902, 10.143, 18.576], [7.931, 6.57, 16.186], [7.984, 0.377, 15.48], [2.96, -0.064, 22.318], [2.168, 6.461, 15.385], [0.104, 1.691, 20.304], [2.633, 8.686, 20.503], [1.454, 3.484, 18.695], [9.356, 5.186, 21.891], [6.768, 3.437, 20.795], [5.353, 1.692, 20.311], [0.557, 5.147, 17.941], [6.845, 2.23, 14.209], [2.958, 6.936, 22.316], [0.546, 8.642, 18.184], [2.632, 5.186, 20.505], [3.828, 1.571, 13.344], [4.766, 3.419, 15.367], [6.272, 1.793, 16.61], [6.669, 1.063, 15.214], [1.775, 9.209, 14.947], [6.057, 8.362, 16.551], [3.081, 9.95, 14.94], [5.539, 0.168, 14.829], [4.11, 0.358, 14.176], [0.539, 10.074, 14.83], [4.986, 2.849, 16.713]]}, "run_times": ["melt and quench of 2 cells with the learned potential PET-MAD, 64 runs (155 atoms): 3,953 to 5,178 s each on 4 vCPUs (AMD EPYC).", "r²SCAN relaxation, 128 runs (155 atoms): 99 to 904 s each on 16 vCPUs (AMD EPYC, Intel Xeon).", "HSE06 single point, 3 runs (155 atoms): 358 to 512 s each on 16 vCPUs (AMD EPYC)."]}